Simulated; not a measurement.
{"formula": "CuMnPdO4", "space_group": "Imma", "property": "altermagnetism and spin splitting", "method": {"name": "r²SCAN+U (U = 3 eV on Cu and 1.7 eV on Mn)", "program": "dft", "known_error": "Its classing of a given order agreed with a second analysis for all 137 antiferromagnets in our tests, and r²SCAN overstated the largest splitting by 40% in the one metal that we set against photoemission (Yang et al., arXiv:2405.12575)."}, "notes": ["The remaining notes are on the crystal's structure and ground state.", "In our tests on oxides, the gap in r²SCAN with a U missed measured ones by 0.5 eV on average, and was about as often too wide as too narrow.", "r²SCAN+U can choose the wrong magnetic order, or give one to a crystal that really has none."], "values": {"is_altermagnet": true, "largest_spin_moment_within_a_sphere_μB": 3.43, "wave_type": "d", "mean_splitting_in_the_top_1_eV_of_filled_states_eV": 0.032, "mean_splitting_in_the_bottom_1_eV_of_empty_states_eV": 0.038, "largest_splitting_in_those_filled_states_eV": 0.188, "is_clearly_below_other_sorts_of_order": true, "best_other_order_less_best_altermagnet_meV_per_magnetic_atom": 1.4}, "structure": {"cell": {"a": 5.797, "b": 6.034, "c": 8.843}, "sites": [["Cu", "4e", 0, 0.25, 0.641], ["Mn", "4c", 0.25, 0.25, 0.25], ["Pd", "4a", 0, 0, 0], ["O", "8h", 0, 0.0328, 0.2295], ["O", "8i", 0.2329, 0.25, 1.0012]], "relaxed_in": "r²SCAN+U (U = 3 eV on Cu and 1.7 eV on Mn)", "starting_structure": "a calculated one from the Alexandria database"}, "ground_state": {"method": "r²SCAN+U", "program": "dft", "energy_above_hull_meV_per_atom": 103, "magnetic_order": "antiferromagnetic"}, "notes_on_the_results": {"notes": ["In the calculated order, spins are opposed in all of the Mn–Mn pairs at 2.90 Å. The real crystal's pattern can be another.", "It is an altermagnet, of d-wave type. No translation or inversion takes one spin's atoms to the other's, but a twofold rotation does. So the two spins' bands are split, with a sign that changes across two surfaces through Γ. Of the orders that were searched, the best that isn't an altermagnet lies 1.5 meV per Mn higher. That compares the best order of each sort on the structure and k-points of the search's rougher runs, and so leaves out what each gains by relaxing. An order that alternates from cell to cell is no altermagnet. For each of the 4 distinct ways to double the cell, the one that is most like this order was also run, with no atom moved from this order's own relaxed structure. The lowest of those, which alternates across the (011) planes, lies 1.4 meV per Mn higher. The energy that is given for the best other order counts the lowest of the doubled cells too.", "The splittings leave out spin–orbit coupling, and are between each band and the same band of the other spin at its k-point. A mean splitting is over a mesh of 1,009 k-points that is skewed to keep off the planes where symmetry allows no splitting. The largest splitting found in the top 1 eV of the filled states is 0.19 eV, between −0.64 and −0.45 eV from the valence top, at a point near k = (0.21, 0.03, 0.61). Bands are paired in order of energy, which understates a splitting where they cross. Here k is in the reciprocal axes of the conventional cell."]}, "run_times": {"this_property": ["r²SCAN+U single point with band energies (14 atoms, 245 k-points, bands at 504 k-points, spin-polarised): 42 s on 16 vCPUs (AMD EPYC).", "r²SCAN+U single point (14 atoms, 128 k-points, spin-polarised): 29 s on 4 vCPUs (AMD EPYC).", "r²SCAN+U single point, 4 runs (28 atoms, 64 k-points, spin-polarised): 17 to 36 s each on 16 vCPUs (AMD EPYC), summing to 1.7 min.", "Together these used 40 vCPU-minutes."]}}